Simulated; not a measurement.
{"formula": "GeSb2Te4", "space_group": "R3m", "property": "infrared spectrum", "method": {"name": "r²SCAN+rVV10, from the harmonic vibrations at Γ and the Born charges, with the response to a field in r²SCAN", "program": "dft", "known_error": "In our tests of r²SCAN on 200 measured infrared and Raman lines of 41 crystals, half of the frequencies were within 1.6% and nine in ten within 7%, soft ones worst, but no intensity was compared with a measurement."}, "notes": ["By symmetry, the optical modes are 6A1 + 6E, seen in both Raman and infrared spectra.", "Only a few kinds of bond are examined in naming a mode's motion, so it may also stretch others.", "The lines are at their harmonic, transverse frequencies. Stability away from Γ wasn't calculated. Intensities are areas, averaged over directions and for a mole of the formula as it's written. A relative one has the largest as 100. Brackets give the direction of the field that is absorbed. Only the main shares of the kinetic energy are given.", "The remaining notes are on the crystal's structure and ground state.", "Without spin–orbit coupling, a narrow gap in r²SCAN+rVV10 of a compound of Sb, Te, Hg or Tl can be too wide as well as too narrow.", "With spin–orbit coupling a gap in r²SCAN+rVV10 is usually too narrow, so it needn't be nearer the real one than the gap without."], "caution": "Some of these results are doubtful; see the notes after them.", "structure": {"cell": {"a": 4.223, "c": 42.779}, "sites": [["Ge", "3a", 0, 0, 0], ["Sb", "3a", 0, 0, 0.2422], ["Sb", "3a", 0, 0, 0.4816], ["Te", "3a", 0, 0, 0.1081], ["Te", "3a", 0, 0, 0.3663], ["Te", "3a", 0, 0, 0.6164], ["Te", "3a", 0, 0, 0.8624]], "relaxed_in": "r²SCAN+rVV10", "starting_structure": "a calculated one from the Materials Project"}, "values": {"infrared_active_lines": 12, "strongest_line_cm-1": null}, "ground_state": {"method": "r²SCAN+rVV10", "program": "dft", "energy_above_hull_meV_per_atom": 17, "magnetic_order": "none"}, "notes_on_the_results": {"notes": ["In r²SCAN+rVV10 the gap is only 0.27 eV, under the 0.3 eV that we ask of an infrared spectrum. So the spectrum's numbers are only as calculated, and none but the number of lines counts as a value.", "The Born charges, as means over directions and each element's atoms, are 2.38 for Ge, 6.85 for Sb and −4.02 for Te. A line's dipole needn't follow from the mean Born charges, since their principal values run from 0.47 to 3.34 for Ge, from 2.65 to 9.30 for Sb and from −6.40 to 0.01 for Te.", "Spin–orbit coupling closes the gap in r²SCAN+rVV10, so these values, which leave it out, may be far off.", "The remaining notes are on the crystal's structure and ground state.", "The crystal's relaxation moved far from the starting structure.", "Another structure of this formula, one from Alexandria in space group R-3m, lies 9 meV per atom below the crystal."]}, "run_times": {"this_property": ["r²SCAN+rVV10 finite-difference Γ-point phonons with their ground state (7 atoms, 196 k-points): 57 s on 16 vCPUs (AMD EPYC).", "r²SCAN DFPT permittivity and Born charges with their ground state (7 atoms, 196 k-points, 3,136-point k-mesh for the density and further k-points of its own for the field's response): 3.6 min on 16 vCPUs (AMD EPYC).", "Together these used 73 vCPU-minutes."]}}